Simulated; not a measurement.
{"film": "Mo", "face": "Mo(111)", "precursor": "MoF6", "co_reactants": ["H2"], "about": "A calculated cycle of thermal atomic layer deposition (ALD), in growth on one face of the film itself, so it says nothing of nucleation on another material. Its values are calculated, and use a measurement only where they say so. The precursor and the process may never have been tried, and volatility wasn't calculated. * marks an adsorbed species, (g) a gas and (s) a solid. Formulas show which atoms are joined, and no multiple bonds.", "caveat": "In rev-vdW-DF2's tests of this slab with Cl, CO and an adatom, a finer k-mesh than the energies' moved an energy of adsorption by up to 0.03 eV (1.5%), a wider cell (where the site was the same) by 0.010 eV (0.6%), and more held layers by 0.06 eV (3.7%), where the percentages are of those energies' mean size.", "series": ["Thermal ALD on Mo(111) with H2, in which the metal's precursor changes", "Thermal ALD on Mo(111) from MoF6, in which the co-reactant changes", "Thermal ALD from MoF6 and H2, in which the film or its face changes"], "conditions": "MoF6 at 10 Pa for 2 s, then H2 at 100 Pa for 10 s, each followed by 5 s in vacuum.", "method": {"slab": "The slab was cut from the crystal at rev-vdW-DF2's lattice (a = 3.149 Å), and is 9.7 Å thick, with its lowest 50% of atoms held. In rev-vdW-DF2 its surface energy is 8% above that of the lowest face that was tried, (110).", "dft": "Plane-wave PAW DFT in our DFT code. Each adsorbed fragment and each step was calculated alone on a slab about 11 to 14 Å wide. Learned potentials proposed poses and paths, and rev-vdW-DF2 gave the structures and the adsorbates' harmonic vibrations. r²SCAN+rVV10, optB88-vdW and RPBE are single points on those. optB88-vdW is close kin to rev-vdW-DF2, so their agreement shows little. RPBE has no dispersion, and can leave a molecule unbound on those structures, which acts as a false barrier to its landing, so its kinetics means little for bulky precursors.", "network": "The steps were listed by rule: the loss of each ligand, the scissions of small fragments, chosen transfers of H and of ligands, and the ways to volatile products. A step outside that list may be faster. A metal complex or silane that any of our cycles doses is taken only in the pose in which it lands, even where a step makes it on the face. Some have a form that is lower by 0.2 to about 2 eV, so such a step can be far too slow.", "rates": "Harmonic transition-state theory, on the adsorbates' own modes less a saddle's lowest, with those under 50 cm⁻¹ raised to that, and ideal gases with their full entropy. There's no tunnelling, and equivalent paths count once. Diffusion and a molecule's landing in its adsorbed state are assumed to have no barrier. An atom joins or leaves a solid, with no barrier, as a bare adatom. On a flat face a lone one usually lies well above the solid, so the last ligand may leave more easily at a real step or island. A metal atom can also do so with one of the face's O, as at a kink, and in a further run with one halogen. Either can give etching, which may or may not be real. Where DFT's layers of a compound film's own elements, or of Al or Zn, gather into islands, atoms also pass straight between those and the solids, which can speed etching as well as growth, though a step's values are a lone adatom's. Other atoms first have to leave theirs.", "simulation": "Our own mean-field rate equations, with 15 sites a nm² and nothing fitted to measurements, ran from the clean face for up to 100 cycles. Residues can go on building up for thousands, so even a growth that isn't marked as still changing may later fall, or stop. By-products never return, one with a metal, Si or B but no C or H leaves no faster than its vapour pressure in that functional allows (where it isn't also a reactant, and the calculated solids and 100 Pa of O2 can make it up; RPBE's is often many powers of ten above the others', and can give false etching), and the face keeps its structure. In a cycle, residues stay on top and block the face, and a solid that their chemical potentials favour is only noted. The precursor was also run by itself, on the steps that all its cycles on this face share, and once more with its metal's carbides, nitrides, oxides and phosphides free to grow and one atomic layer of the film within reach. Any carbon of its own can also become graphite, with no barrier, in a third such run, and in no other. In those three its own O, and its N except on a nitride, are crowded as its other fragments are. No other solid has a surface of its own, so the model can miss the growth of an oxide that ends a real window. The cycles ended sooner only where they repeated exactly, or were very slow to integrate. Any others are marked as still changing if their deposit varied by over 5% plus 0.005 atoms a nm² in the last 30, unless they swing. A swing's mean can depend on the time steps. Bare foreign adatoms that are under 1e-20 a site name no solid, unless the face also holds islands of them, or bare carbon chains.", "crowding": "A fragment's binding weakens as in DFT's layers of it, or of one with the same two or more atoms other than H, and steeply beyond the densest, which a small cell can make too sharp for a large ligand. Any other, and NH3, is raised by the layer's spreading pressure times its van der Waals footprint, and if it's volatile by at most its binding. Any attraction in DFT's layers is left out, unless single atoms gather into islands. A gas with a calculated vapour pressure counts as volatile above 1e-4 Pa, a sharp switch that can itself start or stop the growth. Only this cycle's own layers lend their curves, so another cycle on this face may crowd the same fragment differently. A molecule that may lie on top of the layer takes almost no room, so one that evaporates slowly can pile up past a layer. A metal complex's saddle is raised as its reactants are, and any other by the mean of its two sides. There are no hydrogen bonds between unlike species, so NH3 and H2O are hindered too much. In 5678 of our rev-vdW-DF2 calculations of a fragment or a saddle in a layer of another, made after this rule was chosen, the mean rise was 0.52 eV, and 0.80 eV by this rule, whose mean error was 0.50 eV (77% of the rises' mean size). 40% of those layers were of O, CO, Cl or F, and 75% on pure metals. A full layer can jam, since a step's products need their whole size in it, which can give a false lack of growth. Growth can be very sensitive to those sizes: making one residue 7% smaller cut one cycle's a hundredfold, and giving fragments that differ only in H their own sizes, in place of one, moved some onsets by over 200 K, in several functionals alike. The model also assumes that H crowds only H, that bare metal atoms crowd only each other, that a co-reactant's own O, N, halogen, Si, B, Al or Zn species crowd only each other (but for O beside a halide or oxide precursor), and that all the rest crowd each other. In DFT's layers those groups do crowd each other. The assumption stands in for a real layer's defects and for reactions on top of it, so the groups' amounts can add up to more than a real face holds. One further run has a single group."}, "checks_against_measurements": ["This model missed our pass mark against published processes (70% of each outcome right, and temperatures within 50 K, better than guessing their median and 75% in order). So did an earlier version, whose cases guided its changes. It ran at its own doses, on flat faces, and is fitted to no case, but wasn't built blind to any. Growth counted, self-limited or not, at any temperature that the paper tried, unless one foreign solid stayed favoured. The figures are rev-vdW-DF2's. Its new cases are too few for a pass. Of 6 processes that grew the metal, it grew it in 3, but all of those are just old cases with one more dose. In 6 that grew an oxide or a nitride, it grew no metal, but nothing else either. For 7 precursors, its temperatures of decomposition were a mean 219 K from the published ones (42% of the absolute temperature; +162 K with its sign), or 120 K (23%; +40 K) if their carbon can become graphite, against 85 K for guessing their median. Many of the published ones are only upper bounds, and one is disputed. On the old cases, which are no test of the changes, it grew the metal in 19 of the 24 that did (RPBE in 4, and rev-vdW-DF2 in 2 if every adsorbate crowds every other), and wrongly in 3 of the 11 that didn't. It was off by 78 K (16%; +58 K) in 18 lowest reported temperatures of growth, against 47 K for guessing, and by 267 K (50%; +255 K) in 8 of decomposition, or 126 K (24%; +37 K) with graphite, against 86 K. Temperatures outside 50 to 650 °C count as those ends, and without graphite 9 of the 15 precursors didn't decompose below 650 °C. Most of the processes that grew the metal burn the ligands of Ru, Rh or Ir, and none confirms the model's growth from a chloride, or of a silicide or an aluminide.", "The model also missed our pass mark on published processes for Co, Cu, Ni, Pt, W and four nitrides, with no silicide or aluminide among them. They were listed beforehand, but the model was then changed after runs on closely related cycles, and a few weren't calculated. In rev-vdW-DF2 it grew the metal in 13 of 15 that did (7 if every adsorbate crowds every other, and 4 in RPBE), though two of those were only a Cu precursor's own decomposition. The count stayed at 13 until more of nitrogen's steps were added, which made it 14, but that came after these results had been seen, so the gain is no test. It grew the metal in just 2 of 12 more that had been set aside as poorer tests. It grew a conducting nitride in 2 of 10 that did, and only from 450 °C. Of 28 that gave an oxide, another nitride or nothing, it wrongly grew the conductor in 11 (4 with that crowding), and nothing in 14. With O₂ or O₃ as the only co-reactant, all 12 processes of Co, Cu, Ni and W really gave oxides, but it gave the metal in 7. It was off by a mean 122 K (23% of the absolute temperature; +89 K with its sign) in 11 lowest reported temperatures of growth, most of all on the nitrides, against 79 K for guessing their median. In 11 temperatures of decomposition, many only bounds and none on Cu or Ni, it was off by 264 K (51%; +264 K), or 135 K (26%; +84 K) with graphite, against 66 K. Those figures count as 650 °C the 2 that didn't grow below that, and the 7 that didn't decompose (1 with graphite).", "Against the tabulated enthalpies of 26 whole reactions of 12 precursors (halides, carbonyls and RuO₄), for each molecule of precursor, the mean absolute error was 1.57 eV (47% of the mean size) in rev-vdW-DF2, 1.59 (47%) in r²SCAN+rVV10, 1.94 (57%) in optB88-vdW and 1.76 (52%) in RPBE. Every one was too far uphill in every method, so the methods' spread doesn't show this error. VASP repeated three of them in all but RPBE, and was a further 0.05 to 0.36 eV uphill (2% to 13% of the error). In rev-vdW-DF2, 93 differences between them of over 0.3 eV (5.1 on average) were 15% off, and 95% had the right sign. So rev-vdW-DF2 missed our pass mark (0.5 eV and 15%). For 3 that burn two precursors' ligands, the mean absolute error was 5.53 eV (8.9% of the mean size) in rev-vdW-DF2, 4.46 (7.1%) in r²SCAN+rVV10, 5.67 (9.1%) in optB88-vdW and 4.88 (7.8%) in RPBE. So rev-vdW-DF2 missed our pass mark (the same).", "Against 15 barriers of small molecules on Ru, Rh, Ir and NiAl, derived from measurements (three are those of functionals that match molecular beams, one of them RPBE), the mean absolute error was 0.41 eV (46% of the mean size) in rev-vdW-DF2, 0.50 (55%) in r²SCAN+rVV10, 0.35 (39%) in optB88-vdW and 0.16 (18%) in RPBE. On average rev-vdW-DF2 put the 7 from the gas 0.56 eV (77%) too low, the 5 splittings on the surface 0.29 eV (31%) too low and the 3 recombinations 0.28 eV (22%) too high. In rev-vdW-DF2, 29 differences between them of over 0.2 eV (0.87 on average) were 58% off, and 86% had the right sign. So rev-vdW-DF2 missed our pass mark (0.2 eV and 25%, with differences under 50% off and 85% right in sign). RPBE met it. Trends between faces are barely tested. No measured case had a halogen, a precursor or a large ligand, or was on Mo or a silicide.", "Against 9 binding energies of H, O and small molecules on Ru, Rh and Ir, derived from measurements, the mean absolute error was 0.33 eV (29% of the mean size) in rev-vdW-DF2, 0.49 (43%) in r²SCAN+rVV10, 0.33 (29%) in optB88-vdW and 0.29 (25%) in RPBE. In rev-vdW-DF2, all of them were too strong. RPBE's error is mostly that of NH₃ and two alkanes, which it binds too weakly or not at all. In rev-vdW-DF2, 7 differences between them of over 0.2 eV (0.61 on average) were 25% off, and 100% had the right sign. So rev-vdW-DF2 missed our pass mark (0.2 eV and 25%, with differences under 50% off and 85% right in sign). Trends between faces are barely tested. No measured case had a halogen, a precursor or a large ligand, or was on Mo or a compound."], "this_network": {"fragments": 12, "steps": {"with a saddle": 8, "with no saddle on their lowest proposed path": 1, "with an estimated top": 2, "dropped, since a fragment of theirs falls apart by itself": 2}, "layers": 2}, "how_steps_are_given": "Each functional's list is the reaction energy and the barrier (electronic, in eV), and log10 of the rate constant per second at 200, 300 and 400 °C. All are for the bare face, and count from reactants that lie apart, so crowding changes them. A rate is the constant times each reactant's coverage, and a landing's is for one site at its dose's pressure. The bonds and the prefactor are rev-vdW-DF2's, and the prefactor goes with the electronic barrier at 300 °C. The lists of fastest steps rank only scissions, chosen transfers and desorption, and not additions or most other reverse steps, which may be faster.", "cycle": {"simulation": "rev-vdW-DF2's at 400 °C", "outcome": "etching", "route": "A closed route for one unit of film, which doesn't run at any useful rate. It's pieced together from the commonest steps in any of that simulation's cycles, with a preference for taking up a co-reactant and for ordinary by-products.", "net": {"reaction": "MoF6(g) + 3 H2(g) → Mo(s) + 6 HF(g)", "electronic energy, and free energy at 200, 300 and 400 °C with each gas at 1 bar, in eV": {"rev-vdW-DF2": [1.44, 0.23, -0.1, -0.42], "r²SCAN+rVV10": [1.54, 0.34, 0.01, -0.31], "optB88-vdW": [1.88, 0.67, 0.34, 0.02], "RPBE": [1.14, -0.07, -0.39, -0.71]}, "agreement": "The functionals disagree on the sign at 300 °C, where they differ by up to 0.73 eV, or 348% of its mean size.", "by_other_methods": {"about": "Enthalpy at 298 K, partly from measurement. The gases and the solid's free atoms are in each method, in Gaussians, with rev-vdW-DF2's vibrations. The atoms condense by their elements' measured enthalpies of sublimation (CRC Handbook, 2000), and a compound forms from its elements in rev-vdW-DF2. It has no spin–orbit coupling, whose lowering of a heavy atom would put deposition further downhill. No rate or simulation uses it. Against the tabulated enthalpies of 12 reductions of gaseous halides and oxides by H₂, the mean absolute error was 0.46 eV (20% of the mean size) in ωB97M-V, 0.55 (23%) in ωB97M(2) and 0.35 (15%) in CCSD(T). So ωB97M-V missed our pass mark (0.5 eV and 15%). On the 26 reactions by which the slabs' methods were checked, the mean absolute error was 0.72 eV (21% of the mean size) in ωB97M-V, 0.85 (25%) in ωB97M(2) and 0.32 (9.4%) in CCSD(T). On the 3 that burn ligands, the mean absolute error was 1.68 eV (2.7% of the mean size) in ωB97M-V, 1.68 (2.7%) in ωB97M(2) and 0.32 (2.1%) in CCSD(T) (on the 1 that gave a value). No scored case had Rh or Ir.", "enthalpy_at_25_°C_eV": {"CCSD(T)": -1.06, "ωB97M-V": -0.62, "ωB97M(2)": -0.22}}}, "doses": [{"dose": "MoF6", "sum": "MoF6(g) → Mo(s) + 6 F*", "steps": [{"step": "MoF6(g) → MoF6*", "rev-vdW-DF2": [-3.25, 0.0, 3.7, 3.7, 3.7], "r²SCAN+rVV10": [-4.07, 0.0, 3.7, 3.7, 3.7], "optB88-vdW": [-3.51, 0.0, 3.7, 3.7, 3.7], "RPBE": [-2.6, 0.0, 3.7, 3.7, 3.7]}, {"step": "MoF6* → MoF5* + F*", "rev-vdW-DF2": [-2.36, 0.08, 10.4, 10.5, 10.6], "r²SCAN+rVV10": [-2.43, 0.0, 12.9, 12.7], "optB88-vdW": [-2.21, 0.06, 10.6, 10.7, 10.8], "RPBE": [-1.73, 0.35, 7.5, 8.1, 8.6], "bonds_at_the_saddle": "Mo–F 2.20 Å", "log10_prefactor": 11.2}, {"step": "MoF5* → MoF3* + 2 F*", "note": "Its lowest proposed path had no saddle. Any further barrier is the height of a pose on that path over the lowest one. In DFT further bonds parted beyond its top. No minimum was found for MoF4*, whose pieces stand for it.", "rev-vdW-DF2": [-2.02, 0.1], "r²SCAN+rVV10": [-1.79, 0.13], "optB88-vdW": [-2.01, 0.12], "RPBE": [-2.52, 0.15], "log10_prefactor": 14.0}, {"step": "MoF3* → MoF2* + F*", "rev-vdW-DF2": [0.0, 0.18, 11.0, 11.3, 11.5], "r²SCAN+rVV10": [0.08, 0.24, 10.3, 10.8, 11.1], "optB88-vdW": [-0.01, 0.17, 11.1, 11.4, 11.6], "RPBE": [-0.1, 0.1, 11.8, 12.0, 12.1], "bonds_at_the_saddle": "Mo–F 3.01 Å", "log10_prefactor": 12.9}, {"step": "MoF2* → MoF* + F*", "rev-vdW-DF2": [0.12, 0.29, 9.8, 10.4, 10.8], "r²SCAN+rVV10": [0.23, 0.38, 8.9, 9.6, 10.1], "optB88-vdW": [0.1, 10.0, 10.5, 10.9], "RPBE": [0.02, 0.21, 10.7, 11.1, 11.4], "bonds_at_the_saddle": "Mo–F 3.20 Å"}, {"step": "MoF* → Mo* + F*", "rev-vdW-DF2": [0.3, 0.48, 7.8, 8.7, 9.3], "r²SCAN+rVV10": [0.43, 0.6, 6.5, 7.7, 8.4], "optB88-vdW": [0.27, 0.45, 8.1, 8.9, 9.5], "RPBE": [0.21, 0.42, 8.5, 9.2, 9.8], "bonds_at_the_saddle": "Mo–F 3.62 Å", "log10_prefactor": 12.9}, {"step": "Mo* → Mo(s)", "reaction_energy_eV": {"rev-vdW-DF2": -0.21, "r²SCAN+rVV10": -0.24, "optB88-vdW": -0.19, "RPBE": -0.17}}]}, {"dose": "H2", "sum": "3 H2(g) + 6 F* → 6 HF(g)", "steps": [{"step": "H2(g) → H2*", "times": "3", "rev-vdW-DF2": [-0.22, 0.0, 5.8, 5.7, 5.7], "r²SCAN+rVV10": [-0.3, 0.0, 5.8, 5.7, 5.7], "optB88-vdW": [-0.19, 0.0, 5.8, 5.7, 5.6], "RPBE": [-0.03, 0.0, 4.2, 4.3, 4.4]}, {"step": "H2* + F* → HF* + H*", "times": "3", "note": "Its top isn't a converged saddle, but is held where a learned potential's was.", "rev-vdW-DF2": [0.61, 0.64, 6.0, 7.2, 8.1], "r²SCAN+rVV10": [0.54, 0.57, 6.8, 7.9, 8.7], "optB88-vdW": [0.69, 0.72, 5.2, 6.6, 7.6], "RPBE": [0.65, 0.67, 5.7, 7.0, 7.9], "log10_prefactor": 12.9}, {"step": "F* + H* → HF*", "times": "3", "rev-vdW-DF2": [1.51, 1.6, -3.3, -0.4, 1.7], "r²SCAN+rVV10": [1.59, 1.7, -4.3, -1.3, 0.9], "optB88-vdW": [1.6, 1.7, -4.3, -1.2, 1.0], "RPBE": [1.55, 1.69, -4.2, -1.2, 1.0], "bonds_at_the_saddle": "F–H 1.18 Å", "log10_prefactor": 13.7}, {"step": "HF* → HF(g)", "times": "6", "rev-vdW-DF2": [0.53, 0.53, 9.0, 9.9, 10.5], "r²SCAN+rVV10": [0.64, 0.64, 7.8, 8.9, 9.7], "optB88-vdW": [0.52, 0.52, 9.0, 9.9, 10.6], "RPBE": [0.26, 0.26, 11.9, 12.3, 12.6], "log10_prefactor": 14.5}]}]}, "competing_reactions": {"fastest_steps_of_each_reactant_and_ligand": {"MoF6*": [{"step": "MoF6* → MoF5* + F*", "values": "as above"}, {"step": "MoF6* + H* → MoF5* + HF*", "note": "Its top isn't a converged saddle, but is held where a learned potential's was. In DFT further bonds parted beyond its top.", "rev-vdW-DF2": [-0.85, 8.2, 8.7, 9.1], "r²SCAN+rVV10": [-0.84, 0.02, 10.9, 11.0, 11.0], "optB88-vdW": [-0.62, 0.25, 8.5, 8.9, 9.3], "RPBE": [-0.18, 0.59, 4.9, 6.0, 6.8], "log10_prefactor": 11.1}, {"step": "MoF6* → MoF6(g)", "rev-vdW-DF2": [3.25, 3.25, -20.0, -14.2, -10.0], "r²SCAN+rVV10": [4.07, 4.07, -28.7, -21.3, -16.1], "optB88-vdW": [3.51, 3.51, -22.8, -16.4, -12.0], "RPBE": [2.6, 2.6, -13.2, -8.5, -5.2], "log10_prefactor": 14.4}], "H2*": [{"step": "H2* → H2(g)", "rev-vdW-DF2": [0.22, 0.22, 12.4, 12.7, 12.9], "r²SCAN+rVV10": [0.3, 0.3, 11.6, 12.0, 12.3], "optB88-vdW": [0.19, 0.19, 12.8], "RPBE": [0.03, 0.03], "log10_prefactor": 14.7}, {"step": "H2* → 2 H*", "rev-vdW-DF2": [-0.9, 0.1, 12.6, 12.6, 12.7], "r²SCAN+rVV10": [-1.05, 0.07, 12.9, 12.9, 12.9], "optB88-vdW": [-0.91, 0.12, 12.4, 12.5, 12.5], "RPBE": [-0.9, 0.1, 12.6, 12.6, 12.7], "bonds_at_the_saddle": "H–H 1.21 Å", "log10_prefactor": 13.5}, {"step": "H2* + F* → HF* + H*", "values": "as above"}]}, "the_precursor_alone": {"about": "One dose and purge of the precursor on the clean face at 400 °C, in rev-vdW-DF2's simulation.", "gases_given_off_less_taken_up_per_nm2": {"MoF5(g)": 46, "MoF6(g)": -42, "MoF4(g)": 0.0057}, "left_on_each_nm2": {"F*": 20, "Mo*": 0.97}, "doubt": "For its gases to leave at 400 °C, the model's crowding has to weaken their binding: MoF5's by at least 2.2 eV. On a real face they may stay, or react in another way.", "one_of_its_routes": "MoF6(g) → MoF5(g) + F*", "steps": [{"step": "MoF6(g) → MoF6*", "values": "as above"}, {"step": "MoF6* → MoF5* + F*", "values": "as above"}, {"step": "MoF5* → MoF5(g)", "rev-vdW-DF2": [4.95, 4.95, -33.0, -24.0, -17.7], "r²SCAN+rVV10": [5.63, 5.63, -40.2, -29.9, -22.7], "optB88-vdW": [5.0, 5.0, -33.5, -24.4, -18.0], "RPBE": [3.46, 3.46, -17.2, -10.9, -6.5], "log10_prefactor": 19.5}]}, "by_thermodynamics": {"about": "Each reactant's most favourable overall reaction by itself or with the film, whatever its rate, among the calculated solids and this network's gases, by rev-vdW-DF2's free energy at 300 °C.", "MoF6": "none", "H2": "none"}, "decomposition_in_the_gas": {"method": "Single points in Gaussian bases in our DFT code, on PBE0-D3(BJ) structures, for the single steps that a search with the learned potential OrbMol-v2 found likeliest. Saddles have transition-state theory's rates, and bonds that break without one a ceiling, from rejoining at every collision. The rates are for 10 Pa of the vapour in 100 Pa of N2, and are forward ones alone, so less is lost where the products rejoin. Surfaces, chains and routes of several steps aren't counted, and can be far faster. Against 5 measured rates of silanes' and aluminium alkyls' eliminations at high pressure, the rates were off by a mean factor of 18.1 in ωB97M-V, 19.8 in PBE0-D3(BJ) and 86.0 in r²SCAN-D4. As free-energy barriers, in ωB97M-V, 8 differences between them of over 0.2 eV (0.68 on average) were 29% off, and 100% had the right sign. So ωB97M-V missed our pass mark (tenfold, with differences under 50% off and 85% right in sign). No transition metal's rate was checked, nor the slowing at low pressure. These rates aren't in the simulation.", "MoF6": {"fastest_at_400_°C": "MoF6 → MoF5 + F", "log10 of a ceiling on the calculated channels' forward rate per second at 200, 300 and 400 °C": {"ωB97M-V": [-19.4, -12.8, -8.2], "PBE0-D3(BJ)": [-20.0, -13.2, -8.6], "r²SCAN-D4": [-26.0, -18.2, -12.8], "ωB97M(2)": [-21.4, -14.5, -9.6], "CCSD(T)": [-19.9, -13.2, -8.6]}}, "H2": {"fastest_at_400_°C": "H2 → 2 H", "log10 of a ceiling on the calculated channels' forward rate per second at 200, 300 and 400 °C": {"ωB97M-V": [-39.8, -31.6, -25.8], "PBE0-D3(BJ)": [-38.0, -30.1, -24.5], "r²SCAN-D4": [-39.4, -31.3, -25.6], "ωB97M(2)": [-39.8, -31.6, -25.8], "CCSD(T)": [-40.2, -31.9, -26.1]}}}}, "simulated_growth": {"about": "Simulated every 25 °C. Growth is the metal's atoms a nm² in the last cycle, and counts from 0.15. It's unlimited, as in chemical vapour deposition, if it's over 30 or if a dose of the precursor by itself still deposits over a quarter as much after 200 to 1,900 s of it, on the shared steps, which lack any traps or routes that this cycle's add. That deposit may then still be changing, by tenfold or more. What one reactant deposits otherwise is named at about that share, and etching is a net loss of the metal. Such rates assume an endless supply of gas. Self-limited growth needn't be saturated, since the cycle may clear the residues that stop a reactant by itself. A window is where growth is self-limited, the metal's share of the deposit is within 9 at.% of the film's, the precursor doesn't go on depositing with its residues, and no foreign solid is named. One is named only if it's favoured at the end of every dose (in unlimited growth, of the precursor's), among the elements and the incomplete set of compounds, nearly all binary, that were calculated. The face also has to hold over one atom a nm² of each of its foreign elements, even if only in whole ligands, so a solid may be favoured within a window too. Of several, the one that gains most for each of its atoms is named, though another may be more stable. Where the cycles swing, and no solid passes that test in all of them, one that passes it in over half of them is named. All four functionals put every checked deposition from a halide, a carbonyl or RuO4 too far uphill, by about half of its enthalpy's mean size, so a lack of growth, or etching, may be false even where they agree.", "doubt": "MoF5 leaves as fast as its vapour pressure in the model allows at 50 °C in r²SCAN+rVV10. That rate is an upper bound, and the pressure can be several powers of ten off, so any etching, onset or end of growth there is unsure. At 75 °C in RPBE the cycles don't settle, but swing, and their mean is given. Such swings need the model's uniform layer, and may not be real. Near or below the simulated amounts of F*, DFT's layers rebuild the face or react, so their saturation is unsure, and a real face may go on reacting.", "rev-vdW-DF2": {"outcomes": {"50 to 75 °C": "no growth of Mo", "100 to 650 °C": "etching"}, "°C": [100, 150, 200, 250, 300, 350, 400], "Mo in a cycle": [-0.36, -2.5, -3.6, -3.6, -3.5, -3.3, -5.2], "Mo from the precursor alone": [0, 0, 0, 0, 0, 0, 0], "at_75_°C_where_the_cycles_give_no_growth": {"left_on_each_nm2": {"H*": 5.2, "MoF3*": 3.9, "F*": 0.4}}}, "r²SCAN+rVV10": {"outcomes": {"50 to 75 °C": "no growth of Mo, with solid MoF3 favoured", "100 °C": "no growth of Mo", "125 to 650 °C": "etching"}, "°C": [100, 150, 200, 250, 300, 350, 400], "Mo in a cycle": [0, -3.7, -3.6, -3.6, -3.6, -3.5, -3.0], "Mo from the precursor alone": [0, 0, 0, 0, 0, 0, 0], "at_100_°C_where_the_cycles_give_no_growth": {"left_on_each_nm2": {"F*": 10, "H*": 5.9, "MoF3*": 0.19}}}, "optB88-vdW": {"outcomes": {"50 °C": "no growth of Mo, with solid MoF3 favoured", "75 to 100 °C": "no growth of Mo", "125 to 650 °C": "etching"}, "°C": [100, 150, 200, 250, 300, 350, 400], "Mo in a cycle": [-0.014, -3.7, -3.7, -3.7, -3.6, -3.4, -4.0], "Mo from the precursor alone": [0, 0, 0, 0, 0, 0, 0], "at_100_°C_where_the_cycles_give_no_growth": {"left_on_each_nm2": {"F*": 5.8, "H*": 2.4, "MoF3*": 1.9, "Mo*": 0.087}}}, "RPBE": {"outcomes": {"50 to 75 °C": "no growth of Mo", "100 to 650 °C": "etching"}, "°C": [100, 150, 200, 250, 300, 350, 400], "Mo in a cycle": [-3.6, -3.7, -220, -160, -130, -200, -420], "Mo from the precursor alone": [0, 0, -220, -160, -130, -200, -420], "where_the_layer_swings_from_cycle_to_cycle_so_that_the_last_ones'_mean_is_given": "75 °C", "at_75_°C_where_the_cycles_give_no_growth": {"left_on_each_nm2": {"H*": 4.1, "MoF3*": 3.5, "MoF2*": 0.57, "Mo*": 0.12}}}, "rev-vdW-DF2, if every adsorbate crowds every other": {"50 to 75 °C": "no growth of Mo", "100 to 225 °C": "no growth of Mo, with solid MoF3 favoured", "250 to 650 °C": "etching"}, "rev-vdW-DF2, if a metal atom can join or leave the film with one halogen, as at a kink": {"50 to 75 °C": "no growth of Mo", "100 to 650 °C": "etching"}}, "one_simulated_cycle": {"about": "Cycle 3 of rev-vdW-DF2's simulation at 400 °C, on each nm². Only the largest amounts are given.", "doses": [{"dose": "MoF6", "gases_given_off_less_taken_up": {"MoF5(g)": 46, "MoF6(g)": -41, "MoF4(g)": 0.0057}, "left_after_its_purge": {"F*": 20, "Mo*": 0.97}}, {"dose": "H2", "gases_given_off_less_taken_up": {"HF(g)": 15, "H2(g)": -7.7}, "left_after_its_purge": {"F*": 3.6, "Mo*": 0.97, "MoF*": 0.8, "MoF2*": 0.12}}]}, "simulated_window_up_to_400_°C": {"rev-vdW-DF2": "none", "r²SCAN+rVV10": "none", "optB88-vdW": "none", "RPBE": "none", "agreement": "No functional has one.", "rev-vdW-DF2, if every adsorbate crowds every other": "none", "rev-vdW-DF2, if a metal atom can join or leave the film with one halogen, as at a kink": "none"}}